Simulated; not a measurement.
{"formula": "Cu2CdGeS4", "space_group": "Pmn2_1", "property": "the gap in a hybrid whose share of exact exchange follows the crystal's screening", "method": {"name": "a dielectric-dependent hybrid, starting from the crystal as relaxed in r²SCAN", "program": "dft", "run_in": "DD-r²SCANH with spin–orbit coupling", "in_general": "DD-r²SCANH is r²SCAN with a share 1/ε∞ of exact exchange at every range. Elements beyond Ni bring spin–orbit coupling, except beside some lanthanides. Zero-point motion, narrowing wide gaps by up to 1 eV, is omitted. Allowing for both, over 39 solids (Riemelmoser et al., 2026, Nat. Commun. 17, 8323) its mean error was 0.1 eV for gaps under 4.5 eV and 0.4 above. HSE06 rivals it only below 2 eV. The DFT code gives the permittivity and the levels, and our own scripts find the band edges among them.", "caveats": ["This hybrid has no fitted number, but its authors chose r²SCAN as its base by agreement with measured band gaps, and this crystal may have been among those compared."]}, "notes": ["The DFT code calculated the crystal as relaxed in r²SCAN, with no atom moved, in the dielectric-dependent hybrid DD-r²SCANH, which here is r²SCAN with 12.8% exact exchange at every range."], "structure": {"cell": {"a": 7.698, "b": 6.536, "c": 6.293}, "sites": [["Cu", "4b", 0.2494, 0.172, 0], ["Cd", "2a", 0, 0.3423, 0.498], ["Ge", "2a", 0, 0.6776, 0.9958], ["S", "2a", 0, 0.3451, 0.9027], ["S", "2a", 0, 0.7047, 0.3523], ["S", "4b", 0.2304, 0.8449, 0.863]], "relaxed_in": "r²SCAN", "starting_structure": "a measured one from the Crystallography Open Database"}, "values": {"band_gap_by_DD-r²SCANH_in_eV": 1.68, "excess_of_the_least_direct_gap_over_the_band_gap_by_DD-r²SCANH_in_eV": 0, "electronic_permittivity_by_r²SCAN": 7.82}, "notes_on_the_results": {"notes": ["That share is the inverse of the electronic permittivity, which by perturbation theory in r²SCAN is 7.82, the mean of the principal values 7.40, 7.97 and 8.11.", "Band gap in DD-r²SCANH, with spin–orbit coupling: 1.68 eV, direct, at Γ. Without the coupling the band gap is 1.69 eV. The change that the coupling makes was found on a coarser k-mesh."]}, "run_times": {"this_calculation": ["r²SCAN DFPT permittivity and Born charges with their ground state (16 atoms, 72 k-points, 504-point k-mesh for the density and further k-points of its own for the field's response): 3.6 min on 16 vCPUs (AMD EPYC).", "r²SCAN-based global hybrid single point, 2 runs (16 atoms): 55 s (3×3×3 k-mesh) and 85 s (54 k-points) on 16 vCPUs.", "r²SCAN-based global hybrid single point with band energies, 2 runs (16 atoms, bands at 3 k-points): 88 s (3×3×3 k-mesh) and 4.7 min (54 k-points) on 16 vCPUs (Intel Xeon).", "r²SCAN+SOC single point with band energies (16 atoms, 36 k-points, with a search for the band edges over many further k-points): 45 s on 16 vCPUs (Intel Xeon).", "r²SCAN-based global hybrid+SOC single point (16 atoms, 3×3×3 k-mesh): 9.7 min on 16 vCPUs (Intel Xeon).", "Together these used 6.0 vCPU-hours."]}}